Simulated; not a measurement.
{"formula": "Ir2ZnB", "space_group": "Cmcm", "property": "optical response and colour of a metal", "method": {"name": "r²SCAN", "program": "dft", "known_error": "In our tests on 21 metals, its reflectance near 633 nm missed the measured one by 4 percentage points in the median, but by 19 to 28 in copper, TiN and AuAl₂, and in an earlier test by 38 in VN."}, "notes": ["The spectrum is that of independent particles, without local fields or spin–orbit coupling. The free electrons' damping isn't calculated, but taken as 0.1 eV. The transitions between bands are smeared by 0.1 eV, and their lifetimes, which would smooth peaks and dips, are left out.", "A reflectance is a flat surface's at normal incidence, and the colour is that of its mirror reflection in daylight. They and ε are means over polarisations. The film is free-standing and has that mean ε, and the sunlight is AM1.5G. The sphere is far smaller than the wavelength, and a value for a range is a mean over photon energy. The dip is the lowest clear local minimum from 390 to 750 nm, and its place is only rough.", "The lowest plasmon is taken as the first energy at which ε₁ rises through zero with an ε₂ under 2, or under 5 if that zero is sharp. The strongest peak of energy loss can lie far higher. Over 8 eV ε₁ often grazes zero, so the plasmon can be many eV wide, and another zero could have counted. Its energy hasn't been tested against measurement."], "structure": {"cell": {"a": 2.879, "b": 11.888, "c": 5.687}, "sites": [["Ir", "8f", 0, 0.1469, 0.0016], ["Zn", "4c", 0, 0.5022, 0.25], ["B", "4c", 0, 0.2868, 0.25]], "relaxed_in": "r²SCAN", "starting_structure": "a calculated one from the Alexandria database"}, "values": {"unscreened_plasma_energy_of_free_electrons_eV": 5.65, "least_unscreened_plasma_energy_over_polarisations_eV": 4.73, "polarisation_of_plasmon_and_onset": "along a", "lowest_plasmon_eV": 23.64, "interband_onset_eV": null, "reflectance_percent": {"450 nm": 46, "550 nm": 49, "633 nm": 44, "650 nm": 44}, "permittivity_at_633_nm": {"ε1": 5.6, "ε2": 14}, "dip_in_reflectance": {"wavelength_nm": 700, "reflectance_percent": 44}, "interband_ε2": {"0.5 eV": 36, "0.75 eV": 29, "1 eV": 19, "1.25 eV": 13, "1.5 eV": 11, "2 eV": 14, "3 eV": 13, "5 eV": 8.9}, "colour_CIELAB": {"L*": 75, "a*": -4, "b*": 2, "C*": 4}, "sunlight_absorbed_by_an_opaque_piece_percent": 45, "daylight_through_a_10_nm_film_percent": 29, "width_of_hyperbolic_range_eV": 0.0, "absorption_of_a_small_sphere_in_water_um2_per_um3": {"400 to 700 nm": 14, "700 to 1350 nm": 8.0}, "mean_interband_ε2_from_800_to_2500_nm": 21}, "ground_state": {"method": "r²SCAN", "program": "dft", "energy_above_hull_meV_per_atom": 5, "magnetic_order": "none"}, "notes_on_the_results": {"notes": ["The free electrons' plasma energy is 5.65 eV (6.5 along a, 5.6 along b and 4.7 along c). The plasmon is given for light polarised along a, where the crystal conducts best. That polarisation's ε₁ first rises through zero at 2.84 eV, but with an ε₂ of 10 that is too damped to count as a plasmon. The lowest zero that is sharp, or has little loss, is the plasmon at 23.64 eV.", "Up to 8 eV, the mean ε₂ of the transitions between bands has a local peak of 16 at 2.3 eV. For light polarised along a, the ε₂ of the transitions between bands is already over 1 at 0.3 eV, the lowest energy that is looked at, so no onset is given. A clear window, in which it stays under 1 just above the plasmon, is looked for only where the plasmon lies under 5 eV.", "At 633 nm, by axis, ε is −0.33 + 17i along a, 4.6 + 13i along b and 12 + 11i along c. Depending on the polarisation, it reflects 52% along a, 42% along b and 40% along c, a contrast of 12 points.", "The absorption of a small sphere of it in water has no strong, clear peak between 0.5 and 5 eV, but rises to 47 μm² per μm³ by 5 eV. The sphere's plasmon needs ε₁ near −3.5 and a small ε₂.", "From 1.26 eV to 2.84 eV, ε₁ is negative for one polarisation and positive for another, and that is the widest of several such stretches. But to count as hyperbolic it has to be larger in size than ε₂ in both, and no such range is 0.05 eV wide. Within that stretch it comes nearest at 1.42 eV, where ε is −9.4 + 17i along a, −9.4 + 13i along b and 4.8 + 6.9i along c."]}, "run_times": {"this_property": ["r²SCAN single point with independent-particle optics (8 atoms, 600 k-points, 300-point k-mesh for the optics, 103 bands, k·p interpolation between the k-points): 77 s on 4 vCPUs (AMD EPYC)."]}}